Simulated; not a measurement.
{"formula": "PbS", "space_group": "Fm-3m", "property": "the optical frequencies, with the atoms that move in each", "method": {"name": "lattice dynamics at Γ, starting from the crystal as relaxed in r²SCAN+D3", "program": "our DFT code", "run_in": "r²SCAN+D3", "as_run": ["Our DFT code calculated the vibrations at Γ by perturbation theory in r²SCAN+D3, for the relaxed crystal."], "in_general": "The harmonic frequencies at the zone centre of the primitive cell are calculated in the ground state's own method and magnetic order, for a metal or an insulator. They leave out the longitudinal shift, anharmonicity and the rest of the zone, so they can't show that a crystal is stable. Against 15 or more crystals' measurements, r²SCAN's and HSE06's highest frequency was typically 2 or 3% off, more if soft. Our DFT code gives the force constants, or VASP the forces on displaced atoms, from which our own scripts take them. The scripts impose the crystal's symmetry and the acoustic sum rule, and find the modes."}, "notes": ["Our DFT code calculated the vibrations at Γ by perturbation theory in r²SCAN+D3, for the relaxed crystal."], "values": {"lowest_optical_vibration_at_Γ_in_cm⁻¹": 58, "highest_vibration_at_Γ_without_the_longitudinal_shift_in_cm⁻¹": 58}, "structure": {"cell": {"a": 5.94}, "sites": [["Pb", "4a", 0, 0, 0], ["S", "4b", 0.5, 0.5, 0.5]], "relaxed_in": "r²SCAN+D3", "starting_structure": "a measured one from the Crystallography Open Database"}, "notes_on_the_results": {"notes": ["Optical vibrations at Γ in cm⁻¹: 58 (×3). Its kinetic energy is 87% S and 13% Pb. In a polar crystal these are the transverse frequencies.", "Each element's frequency in cm⁻¹, if one of its atoms moved in every primitive cell, all in step, with the other atoms held, as a root mean square over sites and directions: Pb 21 and S 54. The root mean square of all the frequencies at Γ, with the three acoustic ones as zero, is 41 cm⁻¹."]}, "run_times": {"this_calculation": ["Our DFT code, r²SCAN+D3 DFPT Γ-point phonons with their ground state (2 atoms, 9×9×9 k-mesh): 8 s on 4 vCPUs (Intel Xeon).", "Our DFT code, r²SCAN+D3 DFPT Γ-point phonons with their ground state (2 atoms, 14×14×14 k-mesh): 10 s on 16 vCPUs (Intel Xeon).", "Together these used 3.2 vCPU-minutes."]}}